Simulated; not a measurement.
{"formula": "Li4PuO4", "space_group": "C2/m", "property": "band gap", "method": {"name": "HSE06, without phonons or spin–orbit coupling", "program": "dft", "known_error": "We have no test on such magnets, and in our tests on four magnetic dioxides of actinides HSE06 missed the measured gap by 0.3 eV on average."}, "notes": ["Whether the gap is direct is judged in the zone of the magnetic cell, which is twice as large as the crystal's primitive cell and folds its bands.", "Spin–orbit coupling, which is left out, splits a partly filled f shell, and may change this gap markedly.", "The remaining notes are on the crystal's structure and ground state.", "A partly filled 5f shell has several states in r²SCAN, and a calculation can end in one that is up to 0.1 eV per atom above the lowest, with another gap and another ranking of the magnetic orders.", "r²SCAN puts the filled 5f levels of plutonium too high and the empty ones too low, so the real gap may be much wider than r²SCAN's, as it was by 1.5 to 2 eV in our tests of three dioxides.", "r²SCAN can choose the wrong magnetic order, or give one to a crystal that really has none."], "caution": "The crystal's structure or ground state is in some doubt; see the notes after the results.", "structure": {"cell": {"a": 10.291, "b": 3.273, "c": 7.566, "beta": 124.19}, "sites": [["Li", "4i", 0.1992, 0, 0.8117], ["Li", "4i", 0.3548, 0, 0.6075], ["Pu", "2a", 0, 0, 0], ["O", "4i", 0.2193, 0, 0.3063], ["O", "4i", 0.4157, 0, 0.1189]], "relaxed_in": "r²SCAN", "starting_structure": "a calculated one from the Alexandria database"}, "values": {"band_gap_eV": 3.53, "gap_type": "indirect", "least_direct_gap_eV": 3.66, "band_gap_with_spin_orbit_eV": null}, "ground_state": {"method": "r²SCAN", "program": "dft", "energy_above_hull_meV_per_atom": 98, "band_gap_eV": 1.48, "band_gap_with_spin_orbit_eV": 1.23, "magnetic_order": "antiferromagnetic"}, "notes_on_the_results": {"notes": ["HSE06 with spin–orbit coupling isn't set up here for magnets. The change that the coupling makes in r²SCAN would leave a gap of 3.29 eV, but what it does to this partly filled shell there needn't hold in HSE06.", "The remaining notes are on the crystal's structure and ground state.", "The ground state's moments on plutonium are the spins alone, without the orbital moments that spin–orbit coupling brings. The real moments on plutonium, and their order, may be quite different, or they may vanish."]}, "run_times": {"this_property": ["HSE06 single point with band energies, 2 runs (18 atoms, 36 k-points, bands at 6 k-points, spin-polarised): 4.0 to 5.9 min each on 16 vCPUs (Intel Xeon).", "PBEsol+U single point, 2 runs (18 atoms, 18 k-points, spin-polarised): 12 to 13 s each on 4 vCPUs (Intel Xeon).", "PBEsol+U search for the lowest filling of the orbitals (18 atoms, 18 k-points, spin-polarised, light settings): 46 s on 4 vCPUs (Intel Xeon).", "Together these used 2.7 vCPU-hours."]}}